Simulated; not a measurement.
{"formula": "Mg2ZnO3", "space_group": "P-3m1", "property": "point defect", "of": {"defect": "Al on Mg's site"}, "method": {"name": "HSE06 supercell at one k-point, with the atoms held where r²SCAN left them after a search in PBEsol, and corrected for its size", "program": "VASP 6.6.1, with our DFT code for the band gap and the permittivities, and pydefect 0.10.1 for the correction", "known_error": "Twenty donors' levels were 0.13 eV from measured ones on average, but the eight deeper than 0.1 eV were 0.3 off and the worst 1.2."}, "notes": ["Charges from +1 to −1 were calculated, in a supercell of 96 atoms whose images lie 10.4 Å apart. There, at one mean-value k-point, away from Γ, VASP relaxed ten defect structures with PBEsol, and then, with r²SCAN, the best at each charge that the defect held. A relaxation stops, often at its first step in the second functional, once it is predicted to gain under 4 meV more in the first or 8 meV in the second, and that gain is counted. One that runs out of steps may have up to 50 meV left. The size correction (after Kumagai and Oba) uses a static permittivity of 12.3 to 14.2 by axis.", "Only the nearest neighbours are listed, so longer bonds may be left out.", "The remaining notes are on the crystal's structure and ground state.", "The gap in r²SCAN is typically 20 to 30% too narrow, by our tests."], "caution": "Some of these results are doubtful; see the notes after them.", "values": {"host_band_gap_eV": 4.97, "stable_charges": [1, 0], "transition_levels": [{"charges": "+1/0", "above_valence_band_eV": 4.94, "below_conduction_band_eV": 0.03, "kind": "shallow donor"}]}, "structure": {"cell": {"a": 2.991, "c": 7.307}, "sites": [["Mg", "2d", "1/3", "2/3", 0.3341], ["Zn", "1a", 0, 0, 0], ["O", "1b", 0, 0, 0.5], ["O", "2d", "1/3", "2/3", 0.8283]], "relaxed_in": "r²SCAN", "starting_structure": "a calculated one from the Materials Project"}, "ground_state": {"method": "r²SCAN", "program": "our DFT code", "energy_above_hull_meV_per_atom": 34, "magnetic_order": "none"}, "notes_on_the_results": {"notes": ["VASP then ran HSE06 on two of the defect's structures and on the perfect cell, with the atoms held. Those are the states that were stable in r²SCAN or might become so, and the hybrid hasn't tested any other charge. The valence-band top is the perfect cell's highest level, moved by r²SCAN's step from its k-point to the true top, and the gap of 5.0 eV is HSE06's by our DFT code.", "As the Fermi level rises through the gap, the defect's charge goes from +1 to 0. (+1/0) is shallow: no deeper state of its electron was found, and a hydrogen-like model with a calculated band mass of 0.34 free-electron masses binds it by roughly 0.025 eV. No negative state was found to be stable in the gap.", "Counting from the valence-band top, the study from r²SCAN's energies, in the same gap, has (+1/0) shallow, about 0.025 eV from the conduction-band bottom by a hydrogen-like model.", "At a charge of +1, it has 6 O at 1.95 to 1.98 Å, where Mg had 6 O at 2.10 Å.", "In HSE06 some of the charge is in a band at a charge of 0, so that state is left out.", "At a charge of −1 the extra electrons spread widely from each of the search's usual starting structures that settled in PBEsol, whose conduction band lies too low. So four distorted starting structures were relaxed again at a k-point where that band lies 0.61 eV higher. None gave a settled structure with those electrons localised in the gap. A DX centre isn't ruled out.", "These further numbers aren't settled. A state at a charge of 0 isn't counted, since some of the charge is in a band. If it is counted, then by HSE06's own states, at +1 and 0, (+1/0) lies 0.33 eV inside the conduction band. The energy of so spread an electron depends on the cell. At its one k-point, the perfect crystal's lowest empty level lies 0.68 eV above the conduction-band bottom, and the electron gains up to 0.14 eV by exchange with itself.", "A shallow level's depth isn't the hybrid's own, since the model takes its mass and permittivity from the study in r²SCAN. HSE06 often makes so wide a gap too narrow, by a few tenths of an eV or, in the widest, by over 2 eV, so levels may lie further from one edge or both than is given, and one just inside the true gap may be missed.", "The remaining notes are on the crystal's structure and ground state.", "Learned potentials relaxed some other structures of this formula and put them higher, and DFT didn't calculate them, so one may still be lower."]}, "run_times": {"this_property": ["Our DFT code, r²SCAN single point (6 atoms, 243 k-points): 3 s on 4 vCPUs (AMD EPYC 9R45).", "Our DFT code, HSE06 single point with band energies (6 atoms, 147 k-points, bands at 3 k-points): 15 s on 16 vCPUs (AMD EPYC).", "Our DFT code, r²SCAN single point with band energies (6 atoms, 400 k-points, bands at 4 k-points): 3 s on 4 vCPUs (AMD EPYC 9R45).", "Our DFT code, r²SCAN DFPT Γ-point phonons, permittivity and Born charges with their ground state (6 atoms, 243 k-points, further k-points of its own for the field's response): 12 s on 4 vCPUs (AMD EPYC 9R45).", "pydefect, finite-size charge corrections, 11 runs: 2 to 3 s each on 4 vCPUs (AMD EPYC), summing to 26 s.", "Its runs, timed or not, include those on the perfect crystal, and the semilocal search for the defect's structures."]}}